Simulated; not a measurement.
{"formula": "CrCoP", "space_group": "Pnma", "property": "Bader charges", "method": {"name": "r²SCAN, with Bader's analysis of the density", "program": "our DFT code", "known_error": "In our tests on over 100 crystals, our DFT code's and VASP's mean charges of an element differed by 0.01 e in the median, and by about 0.3 e at most, in perchlorates, where our DFT code's match a calculation with all the electrons."}, "notes": ["A Bader charge is not an oxidation state: in a salt it's usually smaller, and in an alloy it also counts how the atoms share the space.", "Our own script averages the atoms' charges, and gives any maximum of the density on a bond between two like atoms of a non-metal or metalloid to those atoms.", "Electrons between the atoms, as in an electride, count as an atom's unless the density has a maximum there.", "The remaining notes are on the crystal's structure and ground state.", "r²SCAN can give a metal moments that are too large, or that the real one lacks, and can choose the wrong order.", "r²SCAN's large moments on Cr made several metals' volumes over 5% too large in our tests."], "caution": "The crystal's structure or ground state is in some doubt; see the notes after the results.", "values": {"mean_charges_e": {"Cr": 0.98, "Co": -0.06, "P": -0.92}, "mean_basin_volumes_Å3": {"Cr": 9.7, "Co": 10.4, "P": 14.3}}, "structure": {"cell": {"a": 5.872, "b": 3.519, "c": 6.667}, "sites": [["Cr", "4c", 0.0258, 0.25, 0.1698], ["Co", "4c", 0.1441, 0.25, 0.5659], ["P", "4c", 0.2714, 0.25, 0.8757]], "relaxed_in": "r²SCAN", "starting_structure": "a calculated one from the Materials Project"}, "ground_state": {"method": "r²SCAN", "program": "our DFT code", "energy_above_hull_meV_per_atom": 0, "magnetic_order": "ferrimagnetic", "kind_of_order_is_decided_in_this_method": false}, "notes_on_the_results": {"notes": ["The remaining notes are on the crystal's structure and ground state.", "The magnetic order is undecided, since the lowest states are too close to rank with confidence.", "In its magnetic order, a distortion strains the crystal by up to 0.4% and shifts atoms by up to 0.06 Å, which is averaged out in the structure that is given."]}, "run_times": {"this_property": ["Our DFT code, r²SCAN single point with Bader charges (12 atoms, 600 k-points, spin-polarised): 2.9 min on 16 vCPUs (AMD EPYC)."]}}